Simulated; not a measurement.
{"property": "capture of carriers at a defect's level", "host": "monoclinic HfO₂", "formula": "HfO2", "space_group": "P2_1/c", "defect": "Lu on a site of Hf next to Sc on a site of Hf", "symbol": "Lu_Hf–Sc_Hf", "level": "(+1/0)", "series": ["Capture at the levels of Lu_Hf–Sc_Hf in monoclinic HfO₂", "Capture at the (+1/0) level of Lu_Hf in monoclinic HfO₂, alone and with a neighbouring defect", "Capture at the (+1/0) level of Sc_Hf in monoclinic HfO₂, alone and with a neighbouring defect"], "method": "Every value is calculated by DFT, and not measured, in our plane-wave PAW DFT code. Each is under its method's name: the screened hybrid HSE06; DD-r²SCAN, which is r²SCAN with a share of 1/ε∞ = 0.22 of unscreened exact exchange; the middle-range hybrid HISS; or plain r²SCAN, whose gap is too narrow. The cell has 144 sites, on r²SCAN's lattice, with one mean-value k-point and smooth cutoffs centred on 510 eV (HSE06 and HISS) and 540 eV (DD-r²SCAN and r²SCAN). Each charge's start came from a search of many sites, shapes and spins in r²SCAN and HSE06, on an earlier build. HSE06 relaxed those starts. To find two states that a downhill path joins, one charge's structure is then given the other charge and relaxed. Each method relaxed both states at those spins, and followed each along the line through the minima, with closed shells kept unpolarised. Lower electronic states were searched for at both minima's structures, and not at the other points. The points take a looser SCF tolerance than the default, which moved a test's energy by under 0.2 meV. Where the carrier leaves its orbital on the defect, the difference of the two curves is extended as a straight line. Levels have Kumagai and Oba's correction (Phys. Rev. B 89, 195205), and count from that method's own band edges. The ions beyond the cell are added, as a second vibration that a point charge displaces, to the relaxation energies, Huang–Rhys factors, light, barriers and cross-sections. Cross-sections follow Alkauskas, Yan and Van de Walle (Phys. Rev. B 90, 075202), on each method's anharmonic curves. All take HSE06's electron–phonon coupling with the bands within 26 meV of the edge, uncorrected for the cell's charge, and a point charge's Sommerfeld factor at HSE06's harmonic mean mass. That analysis is by our own code. There is no spin–orbit coupling, dispersion term, vibrational entropy or narrowing of the gap by vibrations.", "lab_check": {"result": "This kind missed most of the marks that were set before it was compared with measurements. Only its levels passed. The figures are HSE06's, mostly for Si, Ge and GaN, and no gate oxide or silicon nitride was checked.", "levels": "Passed in HSE06 and DD-r²SCAN, and missed in the other two. 55 of 57 were found, and missed by 0.13 eV on average (10% of the gap), and by up to 0.67. DD-r²SCAN's missed by 0.13, HISS's by 0.18 and r²SCAN's by 0.28. Differences within a host missed by 0.14 eV, which is 90% of their mean size, though those over 0.2 eV had the right sign in 93% of pairs. The only three in oxides (Ga₂O₃ and ZnO) were all about 0.4 eV too shallow (34 to 71% of their depth). HSE06's gaps of GaN and AlN are 8% too narrow, and the other hybrids' 5 to 16% too wide. Oxides' gaps may be further off.", "relaxation_energies": "Missed. 20 were too large by 0.17 eV on average (53% of the measured mean), as an offset and not a factor, and the other hybrids' were larger still. In GaN about 0.07 eV of that comes from how the measured ones are defined. Changes within a host were good to 28%, and those over 0.1 eV had the right sign in 96% of pairs. Ten phonon energies were 37% too low, largely as they leave out the ions beyond the cell.", "light": "Missed. All 16 energies were too low, by 0.45 eV on average (17%; DD-r²SCAN's missed by 12% and HISS's by 11%) and by up to 1.3 in ZnO, though changes over 0.2 eV within a host all had the right sign. Ten widths in GaN were within 11% on average, but their order was unreliable.", "cross_sections": "Missed badly. 30 of 44 got a value. The 16 that release under three times their relaxation energy were off by a median factor of 10, and by up to 10⁵. The other 14 were off by a median factor of about 6,000, and by up to 10¹⁰ or more, nearly all too low, as were all 7 at attractive centres.", "barriers": "Missed. The cross-sections' own had a value for only 11, which missed by 0.02 eV on average, or as much as their size. Of the 16 classical barriers on the curves, 8 were under 0.1 eV, and the rest were 0.12 to 2.3 eV. So a high barrier or a small cross-section here doesn't show that the real capture is slow."}, "known_error": "A random sample, of 69 levels of 25 defects, was repeated in HSE06 in a cell about twice as large, at one k-point. In gaps over 2 eV the levels moved by 0.3% of the gap on average, the relaxation energies by 1.5% of their mean and the barriers by 5% of theirs. In narrower gaps those were 1.3%, 7% and 27%, the last mostly in a few cases. Cross-sections typically moved under twofold, but at worst by over 10⁵ (in Ge). By the later, fuller set of those repeats, about one in nine distances between the minima, and one in seven Huang–Rhys factors, moved by 10% or more. Searching 26 crossings in all coordinates changed their barriers by about 20% of their mean, and lowered 5 by over 0.1 eV. In a small cell, VASP's HSE06 repeated 172 sums of the two relaxation energies to 0.3% of their mean in the wider gaps, and to 0.5% in the narrower. In one more it ended in another electronic state, and was 55% higher. A barrier that rests on an extended curve is rough. Searching 61 defects again, with three times the random moves, found a lower state at 7 of their 183 stable charges (4%).", "definitions": "Q is the mass-weighted distance along the straight line from the higher charge's minimum (x = 0) to the lower's (x = 1). A charge's relaxation energy is its energy at the other's structure above its own minimum. Its phonon energy is from the cell's curvature along Q about that minimum, and its Huang–Rhys factor counts the phonons in its relaxation. A barrier on the curves is the least classical energy at which the two states meet, with the carrier at its band's edge. Tunnelling or a crossing off the line can make a real activation energy far lower, and a repulsive centre's field adds to it. Marcus's is (released − λ)²/4λ, for the mean relaxation energy λ, where the two are within twofold. A capture is inverted if it releases more than the final charge's relaxation energy. Light's energies are vertical ones, between the level and that band's edge. They're given where they lie in the gap and both charges keep the carrier on the defect, and don't show that it glows. A width is at half height, for a Gaussian. It takes one vibration along the line for all those in the cell, and so is narrower than they would give wherever soft and stiff ones both take part. A cross-section is for direct capture by many phonons alone, into one final structure, and is the coefficient over √(3kT/m), with the density-of-states mass. It leaves out capture through excited or hydrogen-like states, other vibrations, Auger capture and light, so a real one can be far larger. The carrier is taken to be in its band, though many oxides trap holes by themselves. A host's atom between the sites, with an empty site beside it, has sometimes just swung aside by about 1 Å, with its bonds whole. A small v is a vacancy.", "notes_with_values_in_HSE06_unless_they_name_another_method": ["In this host HSE06 traps a hole with no defect, about 0.11 eV from its band's edge. So a defect binds one only by as much as its level is deeper than that.", "Some of these results are doubtful; see the notes after them."], "band_gap_eV": {"HSE06": 5.72, "DD-r²SCAN": 6.58, "HISS": 6.58, "r²SCAN": 4.59}, "level_above_valence_band_eV": {"HSE06": 0.51, "DD-r²SCAN": 1.01, "HISS": 1.08, "r²SCAN": -0.04}, "distance_between_the_minima_u½Å": {"HSE06": 2.93, "DD-r²SCAN": 3.05, "HISS": 3.15, "r²SCAN": 0.89}, "longest_move_of_an_atom_Å": {"HSE06": 0.17, "DD-r²SCAN": 0.18, "HISS": 0.18, "r²SCAN": 0.04}, "part_of_each_relaxation_energy_from_ions_beyond_the_cell_eV": 0.28, "states": [{"charge": 1, "net_spin_μB": 1, "structure_in_HSE06": "One Lu lies on a 7-fold site of Hf, with 8 O at 2.15 to 3.03 Å. One Sc lies on a 7-fold site of Hf, with 7 O at 2.05 to 2.25 Å. Those two atoms are 3.48 Å apart. Of the host's other atoms, these have drawn together: O–O from 2.79 to 1.45 Å. Of the host's other atoms, these have drawn apart: Hf–O from 2.14 to 3.10 Å.", "relaxation_is_a_rough_one_from_an_extended_curve_in": "HSE06, DD-r²SCAN and r²SCAN", "relaxation_energy_eV": {"HSE06": 0.94, "DD-r²SCAN": 1.19, "HISS": 1.34, "r²SCAN": 0.34}, "phonon_energy_meV": {"HSE06": 29, "DD-r²SCAN": 30, "HISS": 31, "r²SCAN": 21}, "Huang_Rhys_factor": {"HSE06": 26.0, "DD-r²SCAN": 33.0, "HISS": 38.0, "r²SCAN": 6.2}}, {"charge": 0, "net_spin_μB": 0, "structure_in_HSE06": "One Lu lies on a 7-fold site of Hf, with 7 O at 2.15 to 2.30 Å. One Sc lies on a 7-fold site of Hf, with 7 O at 2.05 to 2.42 Å. Those two atoms are 3.51 Å apart. Of the host's other atoms, these have drawn together: O–O from 2.79 to 1.45 Å. Of the host's other atoms, these have drawn apart: Hf–O from 2.14 to 3.08 Å.", "relaxation_energy_eV": {"HSE06": 1.32, "DD-r²SCAN": 1.41, "HISS": 1.5, "r²SCAN": 0.4}, "phonon_energy_meV": {"HSE06": 33, "DD-r²SCAN": 33, "HISS": 33, "r²SCAN": 34}, "Huang_Rhys_factor": {"HSE06": 35.0, "DD-r²SCAN": 37.0, "HISS": 40.0, "r²SCAN": 6.7}}], "electron_capture": {"reaction": "Lu_Hf–Sc_Hf(+1) + e⁻ → Lu_Hf–Sc_Hf(0)", "centre": "attractive", "energy_released_eV": {"HSE06": 5.21, "DD-r²SCAN": 5.57, "HISS": 5.49, "r²SCAN": 4.63}, "barrier_rests_on_an_extended_curve_in": "r²SCAN", "barrier_on_the_curves_eV": {"HSE06": "over 2.5", "DD-r²SCAN": "over 2.5", "HISS": "over 2.5", "r²SCAN": "over 2.5"}, "Marcus's_barrier_eV": {"HSE06": "over 2.5", "DD-r²SCAN": "over 2.5", "HISS": "over 2.5", "r²SCAN": "over 2.5"}, "emitted_light_eV": {"HSE06": 3.89, "DD-r²SCAN": 4.17, "HISS": 3.99, "r²SCAN": 4.23}, "its_width_at_0_K_eV": {"HSE06": 0.56, "DD-r²SCAN": 0.57, "HISS": 0.58, "r²SCAN": 0.41}, "doubts_on_the_cross_section": "In HSE06 the capture releases over three times its relaxation energy, where one vibration gives far too little, and other routes usually take over. An attractive centre often captures much faster through its hydrogen-like states.", "direct_multiphonon_cross_section_at_300_K_cm²": {"HSE06": "under 1e-24", "DD-r²SCAN": "under 1e-24", "HISS": "under 1e-24", "r²SCAN": "under 1e-24"}, "in_HSE06": {"coupling_eV_per_u½Å": 0.0085, "coupling_taken_at": "Lu_Hf–Sc_Hf(+1)", "Sommerfeld_factor_at_300_K": 10.0}}, "hole_capture": {"reaction": "Lu_Hf–Sc_Hf(0) + h⁺ → Lu_Hf–Sc_Hf(+1)", "centre": "neutral", "energy_released_eV": {"HSE06": 0.51, "DD-r²SCAN": 1.01, "HISS": 1.08, "r²SCAN": -0.04}, "barrier_rests_on_an_extended_curve_in": "HSE06, DD-r²SCAN, HISS and r²SCAN", "barrier_on_the_curves_eV": {"HSE06": 0.07, "DD-r²SCAN": 0.01, "HISS": 0.02}, "Marcus's_barrier_eV": {"HSE06": 0.08, "DD-r²SCAN": 0.02, "HISS": 0.02, "r²SCAN": 0.11}, "absorbed_light_that_frees_the_carrier_eV": {"HSE06": 1.83, "DD-r²SCAN": 2.41, "HISS": 2.58, "r²SCAN": 0.35}, "doubts_on_the_cross_section": "A value over 1.4e-14 cm² passes what s-wave scattering allows at 300 K, so it only shows that the capture is very fast.", "direct_multiphonon_cross_section_at_300_K_cm²": {"HSE06": 1.6e-14, "DD-r²SCAN": 1.1e-13, "HISS": 6.9e-14, "r²SCAN": 2.7e-16}, "its_range_among_the_hybrids_in_decades": 0.8, "in_HSE06": {"coupling_eV_per_u½Å": 0.067, "coupling_taken_at": "Lu_Hf–Sc_Hf(+1)", "Sommerfeld_factor_at_300_K": 1.0, "coefficient_at_300_K_cm³_per_s": 1e-07, "cross_section_cm²": {"150 K": 1.3e-14, "450 K": 1.8e-14}, "its_activation_energy_near_300_K_eV": 0.01}}, "agreement_between_methods": {"the_level_lies": {"in the gap's lower half": "HSE06, DD-r²SCAN and HISS", "outside the gap": "r²SCAN"}, "the_lower_barrier_on_the_curves_is": {"the hole's": "HSE06, DD-r²SCAN, HISS and r²SCAN"}, "the_electron's_capture_is": {"inverted": "HSE06, DD-r²SCAN, HISS and r²SCAN"}, "the_hole's_capture_is": {"not inverted": "HSE06, DD-r²SCAN, HISS and r²SCAN"}, "range_of_λ_among_the_hybrids_as_percent_of_its_mean": 23}, "atoms_in_HSE06": {"orbital_that_takes_the_carrier": "By Löwdin's projections at x = 0.5 and one k-point, which can make like atoms differ, it has 60% on O5 (mostly p), 6% on O13 (mostly p) and 5% on O14 (mostly p), and 4% on the half of the atoms that is furthest from the defect.", "bonds_and_near_distances_that_change_most_Å_from_+1_to_0": ["O9–Sc1 2.247 → 2.420", "O5–Sc1 2.201 → 2.050", "Hf1–O5 2.246 → 2.107", "Hf2–O5 2.136 → 2.003", "Hf2–O15 2.164 → 2.256", "Hf2–O16 2.084 → 2.176"], "columns": "atom | place at x = 0, in Å from the defect's middle | move to x = 1, in Å | moments at x = 0 and 1, in μB | Bader charges likewise", "nearest_atoms": ["Lu1 | -0.82 -0.11 -1.53 | 0.00 -0.01 -0.01 | 0.00 0.00 | 2.25 2.24", "Sc1 | 0.82 0.11 1.53 | 0.10 0.12 -0.05 | 0.00 0.00 | 2.19 2.18", "O1 | 2.59 -0.89 1.77 | 0.02 -0.01 0.02 | 0.03 0.00 | -1.34 -1.36", "O2 | 1.64 0.92 3.33 | 0.00 -0.03 0.05 | 0.03 0.00 | -1.34 -1.36", "O3 | -2.64 0.97 -1.90 | -0.01 0.00 0.00 | 0.00 0.00 | -1.36 -1.36", "O4 | 0.21 -1.38 0.09 | 0.02 0.01 -0.01 | 0.00 0.00 | -1.41 -1.41", "O5 | 2.21 1.64 0.75 | -0.07 0.09 0.00 | 0.78 0.00 | -0.84 -1.35", "O6 | -0.11 1.37 -0.06 | -0.07 0.00 -0.03 | 0.02 0.00 | -1.40 -1.41", "O7 | -0.75 1.32 2.52 | 0.02 0.02 0.00 | 0.00 0.00 | -1.41 -1.41", "O8 | -1.73 -1.02 -3.34 | 0.00 0.01 -0.01 | 0.00 0.00 | -1.37 -1.37", "O9 | -0.42 -1.36 2.69 | 0.00 -0.01 0.01 | 0.00 0.00 | -1.41 -1.41", "O10 | 0.28 1.40 -2.79 | 0.00 -0.01 -0.01 | 0.00 0.00 | -1.40 -1.41", "O11 | 0.76 -1.34 -2.59 | 0.00 0.00 -0.01 | 0.00 0.00 | -1.41 -1.42", "O12 | -2.38 -1.39 -0.45 | 0.00 0.01 0.01 | 0.00 0.00 | -0.75 -0.75", "Hf1 | 1.34 2.44 -1.16 | 0.02 -0.05 0.07 | 0.00 0.00 | 2.77 2.77", "O13 | 2.53 0.90 -1.80 | 0.01 -0.01 -0.06 | 0.05 0.00 | -1.34 -1.36", "Hf2 | 3.92 2.87 1.06 | -0.13 -0.06 -0.01 | 0.01 0.00 | 2.76 2.76", "O14 | 2.58 4.23 1.81 | 0.02 0.09 -0.01 | 0.04 0.00 | -1.35 -1.36", "O15 | 4.95 3.88 2.68 | -0.02 -0.02 0.01 | 0.00 0.00 | -1.40 -1.41", "O16 | 5.40 3.95 0.07 | -0.03 -0.02 0.00 | 0.00 0.00 | -1.40 -1.41"]}, "curves_in_HSE06": {"columns": "x | Q in u½Å | the cell's energy in eV above its own minimum, of Lu_Hf–Sc_Hf(+1) | of Lu_Hf–Sc_Hf(0). Brackets mark a point that the curve leaves out, as one charge's electrons are changing their state there or before it, and a dash one that wasn't obtained.", "points": ["-1.67 | -4.91 | 2.605 | 6.757", "-1.24 | -3.62 | 1.403 | 4.811", "-0.82 | -2.39 | 0.605 | 3.241", "-0.41 | -1.20 | 0.151 | 2.002", "0.00 | 0.00 | 0.000 | 1.033", "0.25 | 0.73 | 0.053 | 0.591", "0.50 | 1.47 | 0.200 | 0.268", "0.75 | 2.20 | 0.399 | 0.068", "1.00 | 2.93 | (0.533) | 0.000", "1.36 | 3.98 | (0.704) | 0.149", "1.72 | 5.04 | (1.148) | 0.612", "2.08 | 6.08 | – | 1.413", "2.44 | 7.15 | – | 2.615"]}, "host_crystal": {"primitive_cell_Å": ["5.1136 0.0000 -0.0068", "0.0000 5.1816 0.0000", "-0.8647 0.0000 5.2237"], "supercell_matrix": [[-1, 2, -1], [1, 2, 1], [2, -1, -1]], "nearest_image_Å": 12.4, "means_over_directions_in_r²SCAN": {"optical_permittivity": 4.55, "static_permittivity": 17.6, "mean_longitudinal_optical_phonon_meV": 83}, "masses_of_one_band_and_valley_in_HSE06": {"electron": {"density_of_states": 1.6, "harmonic_mean": 1.3}, "hole": {"density_of_states": 3.1, "harmonic_mean": 2.7}}}, "notes_on_the_results": {"notes_with_values_in_HSE06_unless_they_name_another_method": ["The search for starts, in HSE06 or r²SCAN, met a state well under its own lowest Lu_Hf–Sc_Hf(+1), at this charge or another, in which the host had rearranged further or another defect had formed. That state wasn't taken as a start.", "In HISS the carrier changes its orbital on the defect between the minima. The curves keep to one orbital, so barriers beyond that change are less sure.", "In r²SCAN the level lies outside the gap, so one of the two charges would give up its carrier to a band.", "With no defect, this host traps two holes in HSE06 as an O–O bond, and this level is little deeper than that, if at all. "]}, "run_times": ["HSE06 relaxation and search for lower electronic states in our DFT code, 3 runs (144 atoms): 35 to 39 s each on one H100.", "HSE06 in our DFT code: both charges' relaxations, the points of both curves, and the searches for lower electronic states (144 atoms): 240 s on one H100.", "HSE06 relaxation of the perfect supercell, and band edges in the primitive cell, in our DFT code (144 atoms): 19 s on one H200.", "HSE06 electron–phonon couplings with the band edges in our DFT code (144 atoms): 179 s on one H100.", "DD-r²SCAN in our DFT code: both charges' relaxations, the points of both curves, and the searches for lower electronic states (144 atoms): 336 s on one H100.", "DD-r²SCAN relaxation of the perfect supercell, and band edges in the primitive cell, in our DFT code (144 atoms): 17 s on one H200.", "HISS in our DFT code: both charges' relaxations, the points of both curves, and the searches for lower electronic states (144 atoms): 344 s on one H100.", "HISS relaxation of the perfect supercell, and band edges in the primitive cell, in our DFT code (144 atoms): 49 s on one H200.", "r²SCAN in our DFT code: both charges' relaxations, the points of both curves, and the searches for lower electronic states (144 atoms): 1,296 s on 32 vCPUs (AMD EPYC 9755).", "r²SCAN relaxation of the perfect supercell, and band edges in the primitive cell, in our DFT code (144 atoms): 20 s on 32 vCPUs (AMD EPYC)."]}